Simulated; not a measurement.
{"formula": "Rb2PuBr2Cl4", "space_group": "C2/m", "property": "magnetic ground state among collinear orders", "method": {"name": "r²SCAN+U (U = 1 eV on Pu)", "program": "dft", "known_error": "Our tests don't give its error for the magnetic order of a compound of Np or Pu, and it can choose the wrong order, or give one to a crystal that really has none."}, "notes": ["The moments are spins alone, and a site's is that within a sphere whose radius is about 0.4 of its atom's shortest bond.", "The values with spin–orbit coupling rest on a further run, with no atom moved and the spins started along c. All the others leave it out. A small change in an actinide's spin doesn't show that the coupling matters little.", "The moments on plutonium are the spins alone, without the orbital moment, which opposes the spin and is usually as large or larger. The real moments on plutonium, and their order, may be quite different, or they may vanish."], "caution": "Some of these results are doubtful; see the notes after them.", "structure": {"cell": {"a": 13.021, "b": 7.37, "c": 7.613, "beta": 123.32}, "sites": [["Rb", "4i", 0.2394, 0, 0.7126], ["Pu", "2a", 0, 0, 0], ["Br", "4i", 0.2522, 0, 0.1886], ["Cl", "8j", 0.0339, 0.2431, 0.2746]], "relaxed_in": "r²SCAN+U (U = 1 eV on Pu)", "starting_structure": "a calculated one from the Alexandria database"}, "values": {"magnetic_order": "ferromagnetic", "kind_of_order_is_decided_in_this_method": false, "net_moment_μB_per_formula_unit": 4.0, "magnetisation_T": 0.15, "site_moments_μB": {"Pu": 3.88, "Br": -0.03}, "with_spin_orbit": {"sizes_of_spin_moments_μB": {"Pu": 3.69}, "net_spin_moment_μB_per_formula_unit": 3.85}, "without_it_on_the_same_k_points": {"sizes_of_spin_moments_μB": {"Pu": 3.88}, "net_spin_moment_μB_per_formula_unit": 4.0}, "list_of_orders": [{"order": "spins opposed in none of the Pu–Pu pairs at 7.37 Å, all at 7.48 Å and all at 7.61 Å", "energy_meV_per_magnetic_atom": -0.2}, {"order": "spins opposed in all of the Pu–Pu pairs at 7.37 Å, half at 7.48 Å and all at 7.61 Å", "energy_meV_per_magnetic_atom": -0.1}, {"order": "spins opposed in all of the Pu–Pu pairs at 7.37 Å, half at 7.48 Å and none at 7.61 Å", "energy_meV_per_magnetic_atom": -0.1}, {"order": "parallel spins", "energy_meV_per_magnetic_atom": 0}]}, "ground_state": {"method": "r²SCAN+U", "program": "dft", "energy_above_hull_meV_per_atom": 4}, "notes_on_the_results": {"notes": ["By their coarse meshes of k-points, the list's energies can be several meV off.", "The crystal's relaxation moved far from the starting structure.", "The crystal's relaxation began in space group I4/mmm with 9 atoms in the primitive cell, and didn't keep that symmetry.", "The magnetic order is undecided, since the lowest states are too close to rank with confidence. One of them has opposed spins and no net moment, and the values are for another. The spins lie 7.4 Å or more apart and hardly couple, so they would be paramagnetic at all but the lowest temperatures.", "No state is clearly lower than this one, of those found from six collinear starts. The list's distances and energies, per Pu, are from rougher runs with fewer k-points, on the structure relaxed from parallel spins. With the full k-points, and relaxed only where that promised a gain, the best other state lies 0.3 meV per Pu lower. That is so slight that parallel spins are shown by convention. In the rougher runs, an opposed order at +0.3 meV per Pu has a gap in r²SCAN+U that is 0.17 eV wider than parallel spins'. The list leaves out further states, from +0.3 up.", "The electrons with a U may settle in several states, and this is the lowest that a search found in this cell. The orbitals with a U have less symmetry than the starting structure, and the atoms were free to follow. An order of f orbitals can distort a crystal far more here than it really does."]}}